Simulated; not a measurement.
{"formula": "V5Co", "space_group": "Cmmm", "property": "Bader charges", "method": {"name": "r²SCAN, with Bader's analysis of the density", "program": "our DFT code", "known_error": "In our tests on over 100 crystals, our DFT code's and VASP's mean charges of an element differed by 0.01 e in the median, and by about 0.3 e at most, in perchlorates, where our DFT code's match a calculation with all the electrons."}, "notes": ["Sites are numbered by element in the order of the structure's list, and are given only where an element's atoms differ by 0.05 e or more.", "A Bader charge is not an oxidation state: in a salt it's usually smaller, and in an alloy it also counts how the atoms share the space.", "Our own script averages the atoms' charges, and gives any maximum of the density on a bond between two like atoms of a non-metal or metalloid to those atoms.", "Electrons between the atoms, as in an electride, count as an atom's unless the density has a maximum there.", "The remaining notes are on the crystal's structure and ground state.", "r²SCAN puts the magnetic metals Cr, Fe and Co too low in energy beside many of their compounds, so one that has been made can seem unstable, most of all where that element is among its competing phases.", "r²SCAN can give a metal moments that are too large, or that the real one lacks, and can choose the wrong order."], "values": {"mean_charges_e": {"V": 0.24, "Co": -1.2}, "charges_of_unlike_sites_e": {"V1": 0.46, "V2": 0.11, "V3": 0.26}, "mean_basin_volumes_Å3": {"V": 12.2, "Co": 15.3}}, "structure": {"cell": {"a": 2.953, "b": 12.288, "c": 4.201}, "sites": [["V", "2a", 0, 0, 0], ["V", "4i", 0, 0.3331, 0], ["V", "4j", 0, 0.1631, 0.5], ["Co", "2c", 0.5, 0, 0.5]], "relaxed_in": "r²SCAN", "starting_structure": "a calculated one from the Alexandria database"}, "ground_state": {"method": "r²SCAN", "program": "our DFT code", "energy_above_hull_meV_per_atom": 22, "magnetic_order": "ferrimagnetic"}, "run_times": {"this_property": ["Our DFT code, r²SCAN single point with Bader charges (6 atoms, 1,120 k-points, spin-polarised): 96 s on 4 vCPUs (AMD EPYC)."]}}